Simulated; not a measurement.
{"formula": "La2AgSi2", "space_group": "P4/mbm", "property": "orbital make-up of the electronic states", "method": {"name": "r²SCAN, with Löwdin's projections of the states", "program": "our DFT code", "known_error": "In our tests on 61 crystals, our DFT code and VASP agreed within 0.05 eV on a centre and 1 point on a share nine times in ten, but another choice of orbitals often changes a share by 10 to 60% of itself, and typically moves a centre by 0.1 eV, or by 0.3 for an early metal's d and 0.7 for a metal's p."}, "notes": ["Our DFT code projects the states on free atoms' orbitals, made orthogonal by Löwdin's method, and our own script averages over energy, so counts and shares are approximate.", "A shell's centre is the mean energy of the middle 80% of its filled states, over all its element's atoms, and its marks are the means around their 10% and 90% points. Its count includes its share of the bonds, so a formally empty shell has one too.", "Energies are from the Fermi level, and states are counted down to −12 eV, or −17 for La 5d and Si 3p. A shell may have gaps between its marks, so its centre is a mean and needn't be a level. Weight in a distant band can pull a mark far out, and the centre too.", "Densities of states are of both spins, and are converged to about 5%, except beside narrow peaks and in dips. Those at the Fermi level are averaged over about 0.1 eV, so beside a steep edge they take in its tail.", "The rest of the states lies in shells that aren't named, such as most elements' outer s, or in no orbital, as between the atoms. Most metals' empty p shells aren't projected on, so their neighbours' counts and shares take in part of that weight.", "The d shell of La is wide enough to take in part of the neighbours' states, so its weight in the filled states and at the Fermi level can be too high.", "The f shell of La is empty in the free atom, so its count is mixed in from other states, and its weight in the filled states and at the Fermi level depends much on the projection."], "structure": {"cell": {"a": 7.38, "c": 4.512}, "sites": [["La", "4g", 0.1791, 0.6791, 0], ["Ag", "2b", 0, 0, 0.5], ["Si", "4h", 0.3853, 0.8853, 0.5]], "relaxed_in": "r²SCAN", "starting_structure": "a calculated one from the Alexandria database"}, "values": {"filled_shells": {"La 5d": {"electrons_per_atom": 2.2, "centre_eV": -2.04, "lower_mark_eV": -6.6, "upper_mark_eV": -0.3}, "La 4f": {"electrons_per_atom": 0.2, "centre_eV": -1.5, "lower_mark_eV": -4.8, "upper_mark_eV": -0.3}, "Ag 4d": {"electrons_per_atom": 9.8, "centre_eV": -4.63, "lower_mark_eV": -4.9, "upper_mark_eV": -4.1}, "Si 3p": {"electrons_per_atom": 3.0, "centre_eV": -2.18, "lower_mark_eV": -5.7, "upper_mark_eV": -0.6}}, "states_at_the_fermi_level_per_eV_per_atom": 0.6, "mean_states_per_eV_per_atom_in_ranges_from_the_fermi_level": {"−1.5 to 0 eV": 0.68, "−0.3 to 0 eV": 0.62, "0 to 0.3 eV": 0.46, "0 to 1.5 eV": 0.47}, "shares_at_the_fermi_level_percent": {"La 5d": 59, "Si 3p": 19, "La 4f": 4, "Ag 4d": 3, "the rest": 15}, "states_at_the_fermi_level_per_eV_per_atom_of_its_element": {"La 5d": 0.89, "La 4f": 0.056, "Ag 4d": 0.089, "Si 3p": 0.28}}, "ground_state": {"method": "r²SCAN", "program": "our DFT code", "energy_above_hull_meV_per_atom": 79, "magnetic_order": "none"}, "notes_on_the_results": {"notes": ["Within 1.5 eV of the Fermi level the density of states, per eV and atom and averaged over about 0.1 eV, is highest (0.98) at the upper end of that range. Within 1.5 eV of the Fermi level it is lowest (0.25) at +0.95 eV.", "The remaining notes are on the crystal's structure and ground state.", "Another structure of this formula, one from Alexandria in space group C2/m, lies 52 meV per atom below the crystal."]}, "run_times": {"this_property": ["Our DFT code, r²SCAN single point with density of states (10 atoms, 200 k-points, 1,215-point k-mesh for the density of states): 15 s on 16 vCPUs (AMD EPYC)."]}}